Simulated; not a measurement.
{"formula": "Hf4MoIr3", "space_group": "I4/mmm", "property": "Bader charges", "method": {"name": "r²SCAN, with Bader's analysis of the density", "program": "our DFT code", "known_error": "In our tests on over 100 crystals, our DFT code's and VASP's mean charges of an element differed by 0.01 e in the median, and by about 0.3 e at most, in perchlorates, where our DFT code's match a calculation with all the electrons."}, "notes": ["Sites are numbered by element in the order of the structure's list, and are given only where an element's atoms differ by 0.05 e or more.", "A Bader charge is not an oxidation state: in a salt it's usually smaller, and in an alloy it also counts how the atoms share the space.", "Our own script averages the atoms' charges, and gives any maximum of the density on a bond between two like atoms of a non-metal or metalloid to those atoms.", "Electrons between the atoms, as in an electride, count as an atom's unless the density has a maximum there.", "The values leave out spin–orbit coupling."], "structure": {"cell": {"a": 4.656, "c": 12.85}, "sites": [["Hf", "8g", 0, 0.5, 0.125], ["Mo", "2a", 0, 0, 0], ["Ir", "2b", 0, 0, 0.5], ["Ir", "4e", 0, 0, 0.2509]], "relaxed_in": "r²SCAN", "starting_structure": "a calculated one from the Alexandria database"}, "values": {"mean_charges_e": {"Hf": 1.64, "Mo": -0.77, "Ir": -1.92}, "charges_of_unlike_sites_e": {"Ir1": -2.17, "Ir2": -1.8}, "mean_basin_volumes_Å3": {"Hf": 12.7, "Mo": 19.3, "Ir": 23.1}}, "ground_state": {"method": "r²SCAN", "program": "our DFT code", "energy_above_hull_meV_per_atom": 3, "magnetic_order": "none"}, "run_times": {"this_property": ["Our DFT code, r²SCAN single point with Bader charges (8 atoms, 800 k-points): 35 s on 4 vCPUs (AMD EPYC)."]}}